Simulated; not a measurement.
{"formula": "Bi2O2Se", "space_group": "I4/mmm", "property": "relaxed structure and ground state", "method": {"name": "r²SCAN", "program": "dft", "spin_orbit_shift_from": {"band gap": "r²SCAN+SOC", "formation energy": "r²SCAN+SOC"}, "in_general": "The crystal is relaxed with density functional theory in a plane-wave PAW code, using r²SCAN, a meta-GGA functional, with spin. DFT starts from a learned potential's guess (PET-MAD or PET-OMat) where that lies near the starting structure, and from the starting structure too where the guess goes far. A few collinear magnetic orders are tried wherever a moment survives, and the relaxation keeps the starting symmetry unless such an order lowers it. All this is at 0 K, for perfectly ordered crystals, without zero-point energy, spin–orbit coupling, a Hubbard U or long-range dispersion forces."}, "values": {"volume_Å3_per_atom": 18.62, "density_g_per_cm3": 9.43, "formation_energy_eV_per_atom": -1.048, "cohesive_energy_eV_per_atom": 3.6, "band_gap_eV": 0.84, "least_direct_gap_eV": 1.79, "formation_energy_with_spin_orbit_eV_per_atom": -0.87, "band_gap_with_spin_orbit_eV": 0.58, "magnetic_order": "none"}, "structure": {"cell": {"a": 3.893, "c": 12.287}, "sites": [["Bi", "4e", 0, 0, 0.3524], ["O", "4d", 0, 0.5, 0.25], ["Se", "2a", 0, 0, 0]], "relaxed_in": "r²SCAN", "starting_structure": "a calculated one from the Materials Project", "before_relaxation": {"space_group": "I4/mmm", "cell": {"a": 3.891, "c": 12.249}, "sites": [["Bi", "4e", 0, 0, 0.3527], ["O", "4d", 0, 0.5, 0.25], ["Se", "2a", 0, 0, 0]]}}, "notes_on_the_results": {"notes": ["Relaxed Bi₂O₂Se: space group I4/mmm, 5 atoms in the primitive cell, 18.62 Å³ per atom, 9.43 g/cm³", "Neighbours: Bi has 4 O at 2.32 Å and 4 Se at 3.30 Å. O has 4 Bi at 2.32 Å. Se has 8 Bi at 3.30 Å. The shortest Bi–Bi distance is 3.63 Å.", "Formation energy: −1.048 eV per atom, from rhombohedral Bi (space group R-3m), O₂ molecules and trigonal Se (space group P3_121).", "Magnetism: no moments survive from a start with parallel spins.", "Band gap (r²SCAN): 0.84 eV, indirect, from the zone-boundary point k = (0.5, 0, 0.5) to Γ. The least direct gap is 1.79 eV, at Γ. Here k is in the reciprocal axes of the conventional cell.", "Band gap in r²SCAN, with spin–orbit coupling: 0.58 eV, against 0.84 eV without it. With it the least direct gap is 1.29 eV.", "In r²SCAN the coupling raises the formation energy by 0.178 eV per atom, to −0.870."]}, "run_times": {"this_calculation": ["r²SCAN single point, 2 runs (5 atoms): 3 s (147 k-points) and 5 s (100 k-points, spin-polarised) on 4 vCPUs (AMD EPYC).", "r²SCAN relaxation, 2 runs (5 atoms): 10 s (243 k-points, 5 steps) and 12 s (400 k-points, 2 steps) on 4 vCPUs.", "r²SCAN single point with band energies, 2 runs (5 atoms, 243 k-points): 3 s (bands at 19 k-points) and 5 s (bands at 129 k-points) on 4 vCPUs (AMD EPYC).", "r²SCAN+SOC single point with band energies (5 atoms, 147 k-points, bands at 9 k-points): 21 s on 4 vCPUs (Intel Xeon).", "r²SCAN+SOC single point with band energies (5 atoms, 147 k-points, with a search for the band edges over many further k-points): 13 s on 16 vCPUs (AMD EPYC).", "Together these used 7.4 vCPU-minutes."]}}